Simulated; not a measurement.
{"series": "Permittivity and gap: Ruddlesden–Popper A₃Ti₂O₇, as a (001) film at 0% biaxial strain", "what_changes": "A", "about": "These values are gathered from the members' own records, and the series may have further members that aren't given here. A pair of members is compared in the methods that have both. The methods disagree on it if two put it in opposite orders, each by more than any stated margin, and it's otherwise too close to tell if one is within that margin. Signs are counted likewise. A percentage is null where the mean size is within the margin. Agreement between methods doesn't show that they're right.", "quantities": [{"quantity": "1000 over the static permittivity normal to the film", "methods_and_checks": ["DFT in VASP at 0 K, in small ordered cells, from structures that the learned potential PET-MAD proposed. Each functional has its own relaxations. A ferroelectric cell's permittivity is that of one frozen domain. So a dopant or strain that makes it more polar can lower it here, and yet raise it at room temperature, by bringing the Curie point nearer. No such permittivity has a check against measurements. Of the checks against measurements that bear on such cells, r²SCAN+rVV10 passed 2 and missed 3, as the members' records say."], "members": [{"member": "Ba", "note": "By formal charges, its ions' shifts give a polarisation in µC/cm² of 13.1 in r²SCAN+rVV10, 12.4 in PBEsol and 6.1 in the LDA. Its own record lists a doubt.", "r²SCAN+rVV10": 36.2, "PBEsol": 34.9, "LDA": 36.5}, {"member": "Ca", "note": "By formal charges, its ions' shifts give a polarisation in µC/cm² of 10.5 in r²SCAN+rVV10, 13.6 in PBEsol and 11.9 in the LDA. Its own record lists a doubt.", "r²SCAN+rVV10": 38.6, "PBEsol": 37.4, "LDA": 40.4}, {"member": "Sr", "r²SCAN+rVV10": 35.8, "PBEsol": 34.0, "LDA": 37.1}], "agreement": {"margin": 0.5, "all methods": {"on_each_member's_sign": {"agree": 3, "disagree": 0}, "on_each_pair's_order": {"agree": 2, "disagree": 1}}, "PBEsol against r²SCAN+rVV10": {"on_each_member's_sign": {"agree": 3, "disagree": 0}, "on_each_pair's_order": {"agree": 2, "disagree": 0, "too_close_to_tell": 1}, "mean_difference": -1.43, "mean_absolute_difference_as_percent_of_the_mean_size": 3.9, "mean_absolute_difference_in_changes_between_members_as_percent_of_their_mean_size": 21.4}, "LDA against r²SCAN+rVV10": {"on_each_member's_sign": {"agree": 3, "disagree": 0}, "on_each_pair's_order": {"agree": 2, "disagree": 0, "too_close_to_tell": 1}, "mean_difference": 1.13, "mean_absolute_difference_as_percent_of_the_mean_size": 3.1, "mean_absolute_difference_in_changes_between_members_as_percent_of_their_mean_size": 53.6}}}, {"quantity": "1000 over the mean static permittivity", "methods_and_checks": ["DFT in VASP at 0 K, in small ordered cells, from structures that the learned potential PET-MAD proposed. Each functional has its own relaxations. A ferroelectric cell's permittivity is that of one frozen domain. So a dopant or strain that makes it more polar can lower it here, and yet raise it at room temperature, by bringing the Curie point nearer. No such permittivity has a check against measurements. Of the checks against measurements that bear on such cells, r²SCAN+rVV10 passed 2 and missed 3, as the members' records say."], "members": [{"member": "Ba", "note": "By formal charges, its ions' shifts give a polarisation in µC/cm² of 13.1 in r²SCAN+rVV10, 12.4 in PBEsol and 6.1 in the LDA. Its own record lists a doubt.", "r²SCAN+rVV10": 20.8, "PBEsol": 17.4, "LDA": 5.6}, {"member": "Ca", "note": "By formal charges, its ions' shifts give a polarisation in µC/cm² of 10.5 in r²SCAN+rVV10, 13.6 in PBEsol and 11.9 in the LDA. Its own record lists a doubt.", "r²SCAN+rVV10": 13.4, "PBEsol": 13.4, "LDA": 16.3}, {"member": "Sr", "r²SCAN+rVV10": 9.9, "PBEsol": 7.2, "LDA": 11.1}], "agreement": {"margin": 0.4, "all methods": {"on_each_member's_sign": {"agree": 3, "disagree": 0}, "on_each_pair's_order": {"agree": 1, "disagree": 2}}, "PBEsol against r²SCAN+rVV10": {"on_each_member's_sign": {"agree": 3, "disagree": 0}, "on_each_pair's_order": {"agree": 3, "disagree": 0}, "mean_difference": -2.03, "mean_absolute_difference_as_percent_of_the_mean_size": 13.8, "mean_absolute_difference_in_changes_between_members_as_percent_of_their_mean_size": 31.2}, "LDA against r²SCAN+rVV10": {"on_each_member's_sign": {"agree": 3, "disagree": 0}, "on_each_pair's_order": {"agree": 1, "disagree": 2}, "mean_difference": -3.7, "mean_absolute_difference_as_percent_of_the_mean_size": 43.8, "mean_absolute_difference_in_changes_between_members_as_percent_of_their_mean_size": 166.1}}}, {"quantity": "the permittivity between fields of ±1 MV/cm normal to the film", "methods_and_checks": ["DFT in VASP at 0 K, in small ordered cells, from structures that the learned potential PET-MAD proposed. Each functional has its own relaxations. Of the checks against measurements that bear on such cells, r²SCAN+rVV10 passed none and missed 1, as the members' records say."], "members": [{"member": "Ba", "note": "Its own record lists a doubt.", "r²SCAN+rVV10": 27.6, "PBEsol": 28.7, "LDA": 27.4}, {"member": "Ca", "note": "Its own record lists a doubt.", "r²SCAN+rVV10": 25.9, "PBEsol": 26.8, "LDA": 24.8}, {"member": "Sr", "r²SCAN+rVV10": 27.9, "PBEsol": 29.5, "LDA": 27.0}], "agreement": {"margin": 0.8, "all methods": {"on_each_member's_sign": {"agree": 3, "disagree": 0}, "on_each_pair's_order": {"agree": 2, "disagree": 0, "too_close_to_tell": 1}}, "PBEsol against r²SCAN+rVV10": {"on_each_member's_sign": {"agree": 3, "disagree": 0}, "on_each_pair's_order": {"agree": 2, "disagree": 0, "too_close_to_tell": 1}, "mean_difference": 1.2, "mean_absolute_difference_as_percent_of_the_mean_size": 4.4, "mean_absolute_difference_in_changes_between_members_as_percent_of_their_mean_size": 35.0}, "LDA against r²SCAN+rVV10": {"on_each_member's_sign": {"agree": 3, "disagree": 0}, "on_each_pair's_order": {"agree": 2, "disagree": 0, "too_close_to_tell": 1}, "mean_difference": -0.733, "mean_absolute_difference_as_percent_of_the_mean_size": 2.7, "mean_absolute_difference_in_changes_between_members_as_percent_of_their_mean_size": 45.0}}}, {"quantity": "the gap, in eV", "methods_and_checks": ["DFT in VASP at 0 K, in small ordered cells, from structures that the learned potential PET-MAD proposed. Each functional has its own relaxations, but for the hybrids and any G₀W₀, which are on the r²SCAN+rVV10 structures. Of the checks against measurements that bear on such cells, HSE06 passed 1 and missed none, as the members' records say."], "members": [{"member": "Ba", "note": "Its own record lists a doubt.", "r²SCAN+rVV10": 2.65, "PBEsol": 2.21, "LDA": 1.99, "HSE06": 3.77, "dielectric-dependent hybrid": 3.9}, {"member": "Ca", "note": "Its own record lists a doubt.", "r²SCAN+rVV10": 2.91, "PBEsol": 2.54, "LDA": 2.52, "HSE06": 4.1, "dielectric-dependent hybrid": 4.22}, {"member": "Sr", "r²SCAN+rVV10": 2.35, "PBEsol": 1.92, "LDA": 1.91, "HSE06": 3.47, "dielectric-dependent hybrid": 3.61}], "agreement": {"margin": 0.02, "all methods": {"on_each_member's_sign": {"agree": 3, "disagree": 0}, "on_each_pair's_order": {"agree": 3, "disagree": 0}}, "PBEsol against r²SCAN+rVV10": {"on_each_member's_sign": {"agree": 3, "disagree": 0}, "on_each_pair's_order": {"agree": 3, "disagree": 0}, "mean_difference": -0.413, "mean_absolute_difference_as_percent_of_the_mean_size": 15.7, "mean_absolute_difference_in_changes_between_members_as_percent_of_their_mean_size": 12.5}, "LDA against r²SCAN+rVV10": {"on_each_member's_sign": {"agree": 3, "disagree": 0}, "on_each_pair's_order": {"agree": 3, "disagree": 0}, "mean_difference": -0.497, "mean_absolute_difference_as_percent_of_the_mean_size": 18.8, "mean_absolute_difference_in_changes_between_members_as_percent_of_their_mean_size": 48.2}, "HSE06 against r²SCAN+rVV10": {"on_each_member's_sign": {"agree": 3, "disagree": 0}, "on_each_pair's_order": {"agree": 3, "disagree": 0}, "mean_difference": 1.14, "mean_absolute_difference_as_percent_of_the_mean_size": 43.4, "mean_absolute_difference_in_changes_between_members_as_percent_of_their_mean_size": 12.5}, "dielectric-dependent hybrid against r²SCAN+rVV10": {"on_each_member's_sign": {"agree": 3, "disagree": 0}, "on_each_pair's_order": {"agree": 3, "disagree": 0}, "mean_difference": 1.27, "mean_absolute_difference_as_percent_of_the_mean_size": 48.3, "mean_absolute_difference_in_changes_between_members_as_percent_of_their_mean_size": 10.7}}}]}